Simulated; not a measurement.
{"formula": "NaSmP2S6", "space_group": "P2_1/c", "property": "relaxed structure and ground state", "method": {"name": "r²SCAN+rVV10", "program": "our DFT code", "in_general": "The crystal is relaxed with density functional theory in our DFT code, a plane-wave PAW code, using r²SCAN+rVV10, with spin. That is r²SCAN, a meta-GGA functional, with the nonlocal rVV10 term for dispersion forces. DFT starts from a learned potential's guess (PET-MAD or PET-OMat) where that lies near the starting structure, and from the starting structure too where the guess goes far. A few collinear magnetic orders are tried wherever a moment survives, and the relaxation keeps the starting symmetry unless such an order lowers it. All this is at 0 K, for perfectly ordered crystals, without zero-point energy, spin–orbit coupling or a Hubbard U.", "caveats": ["Sm's empty 4f level may really lie below the conduction band, and narrow the gap.", "Holding 4f in the core leaves false steps in formation energy. Beyond La's own error against measurement, our sesquioxides in plain r²SCAN are bound too weakly by 0.4 eV for each Pr, 0.25 for Nd and 0.1 for Sm, and too strongly by up to 0.1 for Tb to Er and 0.2 for Tm.", "The steps are smaller in alloys. The energy above competing phases mostly cancels these steps. A frozen 4f shell overstates the lanthanides' contraction. In our r²SCAN tests against measured cells, insulators' volumes were typically 2% too large with Pr or Nd and 1 to 2% too small with Dy to Tm, against 0.5% too large with Y, La or Lu.", "Our PAW files hold the 4f electrons of Sm in the core, as those of a trivalent ion, so its 4f moments and levels are left out unless a method treats that shell by name."]}, "notes": ["Sm is calculated as trivalent, with its 4f electrons held in the core, so their moment and levels are left out. Its PAW file is pslibrary's, regenerated by Quantum ESPRESSO 7.5's atomic code with an added f projector that was set by agreement with VASP.", "Holding 4f in the core leaves false steps in formation energy. Beyond La's own error against measurement, our sesquioxides in plain r²SCAN are bound too weakly by 0.4 eV for each Pr, 0.25 for Nd and 0.1 for Sm, and too strongly by up to 0.1 for Tb to Er and 0.2 for Tm. Gd's and Lu's, with 4f in the valence, are 0.15 and 0.2 too weak on that scale. The steps are smaller in alloys. The energy above competing phases mostly cancels these steps. A frozen 4f shell overstates the lanthanides' contraction. In our r²SCAN tests against measured cells, insulators' volumes were typically 2% too large with Pr or Nd and 1 to 2% too small with Dy to Tm, against 0.5% too large with Y, La or Lu. Sm's empty 4f level may really lie below the conduction band, and narrow the gap."], "values": {"volume_Å3_per_atom": 21.67, "density_g_per_cm3": 3.28, "band_gap_eV": 3.11, "least_direct_gap_eV": 3.2, "magnetic_order_without_4f_moments": "none"}, "structure": {"cell": {"a": 11.541, "b": 7.304, "c": 11.045, "beta": 111.41}, "sites": [["Na", "4e", 0.1421, 0.1114, 0.3799], ["Sm", "4e", 0.3456, 0.6113, 0.5901], ["P", "4e", 0.1894, 0.6148, 0.2466], ["P", "4e", 0.3226, 0.1042, 0.7494], ["S", "4e", 0.0825, 0.5044, 0.3339], ["S", "4e", 0.117, 0.6981, 0.0603], ["S", "4e", 0.2148, 0.2021, 0.1321], ["S", "4e", 0.3034, 0.6841, 0.8526], ["S", "4e", 0.406, 0.1887, 0.9368], ["S", "4e", 0.4491, 0.52, 0.1862]], "relaxed_in": "r²SCAN+rVV10", "starting_structure": "a measured one from the Crystallography Open Database", "before_relaxation": {"space_group": "P2_1/c", "cell": {"a": 11.579, "b": 7.299, "c": 11.072, "beta": 111.3}, "sites": [["Na", "4e", 0.1397, 0.109, 0.3791], ["Sm", "4e", 0.3461, 0.6099, 0.5906], ["P", "4e", 0.1927, 0.6145, 0.2493], ["P", "4e", 0.3232, 0.1036, 0.7495], ["S", "4e", 0.0879, 0.5068, 0.3385], ["S", "4e", 0.1191, 0.7004, 0.0651], ["S", "4e", 0.216, 0.2029, 0.1333], ["S", "4e", 0.307, 0.6853, 0.8547], ["S", "4e", 0.407, 0.1877, 0.9356], ["S", "4e", 0.4491, 0.5197, 0.1857]]}}, "measured": ["Measured at an unlisted temperature: a = 11.579 Å, b = 7.299 Å, c = 11.072 Å and β = 111.30° (Goh et al., Journal of Solid State Chemistry 160, 195, 2001; COD 1526110). The relaxed volume is 0.6% smaller. In the measured cell, the relaxed fractional coordinates put every atom within 0.07 Å of its measured place."], "notes_on_the_results": {"notes": ["Relaxed NaSmP₂S₆: space group P2_1/c, 40 atoms in the primitive cell, 21.67 Å³ per atom, 3.28 g/cm³", "Neighbours: Na has 8 S at 2.91 to 3.35 Å. Sm has 9 S at 2.87 to 3.40 Å. P1 and P2 have 3 S at 1.99 to 2.05 Å and 1 P at 2.21 Å. S1 has 1 P at 1.99 Å, 2 Na at 2.91 and 2.95 Å and 1 Sm at 3.40 Å. S2 and S3 have 1 P at 2.01 Å, 1 Sm at 2.87 to 2.89 Å and 2 Na at 2.93 to 3.35 Å. S4 and S5 have 1 P at 2.03 Å, 2 Sm at 2.90 to 3.15 Å and 1 Na at 2.94 to 3.23 Å. S6 has 1 P at 2.05 Å and 2 Sm at 2.89 and 2.98 Å. The shortest Sm–P distance is 3.54 Å and Na–P 3.56 Å.", "Formation energy: −1.111 eV per atom, from bcc Na (space group Im-3m), rhombohedral Sm (space group R-3m), black P (space group Cmce; measured enthalpies usually start from red P or else from white P, which lies higher) and orthorhombic S₈ (space group Fddd).", "Magnetism: no moments survive from a start with parallel spins. Sm's 4f moment is left out, since its 4f electrons are held in the core.", "Band gap (r²SCAN+rVV10): 3.11 eV, indirect, from a point near k = (0.37, 0.24, −0.38) to a point near k = (0.05, 0, −0.41). At their nearest, the two edges' k-points lie 0.29 Å⁻¹ apart. The least direct gap is 3.20 eV, at Γ. Here k is in the reciprocal axes of the conventional cell."]}, "run_times": {"this_calculation": ["The learned potential PET-OMat, first guess at the structure, which DFT may not use (40 atoms): 16 s on 4 vCPUs (AMD EPYC).", "Our DFT code, r²SCAN+rVV10 single point, 2 runs (40 atoms): 16 s (12 k-points, spin-polarised) and 18 s (48 k-points) on 16 vCPUs (Intel Xeon).", "Our DFT code, r²SCAN+rVV10 relaxation (40 atoms, 12 k-points, 7 steps): 21 s on 16 vCPUs (Intel Xeon).", "Our DFT code, r²SCAN+rVV10 single point with band energies, 3 runs (40 atoms, 12 k-points): from 35 s (bands at 26 k-points) to 60 s (bands at 51 k-points) on 16 vCPUs (Intel Xeon), summing to 2.2 min.", "Together these used 51 vCPU-minutes."]}}